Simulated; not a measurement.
{"formula": "Ta7Fe3B8", "space_group": "P6/mmm", "property": "magnetic moments under pressure", "method": {"name": "r²SCAN, from cells of slightly less and more volume with the shape and atoms relaxed, at 0 K", "program": "dft", "known_error": "In our tests of r²SCAN on three strongly magnetic metals, the net moment's fall with pressure was within 12% of the measured one in two of them, but three times too small in YFe₂, and in 29 crystals whose d ln m/d ln V was 1 or more, another meta-GGA found no magnetic order in half, and typically differed by a factor of two in the rest."}, "notes": ["The values leave out spin–orbit coupling.", "The remaining notes are on the crystal's structure and ground state.", "r²SCAN can give a metal moments that are too large, or that the real one lacks, and can choose the wrong order."], "caution": "The crystal's structure or ground state is in some doubt; see the notes after the results.", "values": {"log_moment_slope_with_log_volume": 1.45, "hydrostatic_bulk_modulus_GPa": 280}, "structure": {"cell": {"a": 8.312, "c": 3.272}, "sites": [["Ta", "1a", 0, 0, 0], ["Ta", "6l", 0.2121, 0.4242, 0], ["Fe", "3g", 0.5, 0, 0.5], ["B", "2d", "1/3", "2/3", 0.5], ["B", "6k", 0.2185, 0, 0.5]], "relaxed_in": "r²SCAN", "starting_structure": "a calculated one from the Open Quantum Materials Database"}, "ground_state": {"method": "r²SCAN", "program": "dft", "energy_above_hull_meV_per_atom": 0, "magnetic_order": "ferrimagnetic", "kind_of_order_is_decided_in_this_method": false}, "notes_on_the_results": {"notes": ["With 2% less and more volume (steps of 0.02 in ln V), and the shape and atoms relaxed, in the same magnetic order, the pressure changes by +5.83 and −5.37 GPa, which is a bulk modulus of 280 GPa. Each 1% of volume changes a by 0.35% and c by 0.30%.", "The integral of the spin density's size, which is 0.43 μB per atom, changes by −2.89% when squeezed and by +2.89% when stretched, so d ln m/d ln V is 1.45. The net moment changes by −0.048 and +0.044 μB per formula unit.", "The remaining notes are on the crystal's structure and ground state.", "The magnetic order is undecided, since most of the net moment is that of Fe spins, alone or in chains or layers, on which the other spins' couplings largely cancel, and no order was obtained that differs only in that these alternate.", "A non-collinear magnetic order, of which none was calculated, is likely to be lower."]}, "run_times": {"this_property": ["r²SCAN relaxation in a fixed cell, 6 runs (18 atoms, 468 k-points, spin-polarised): from 33 s (2 steps) to 64 s (4 steps) on 16 vCPUs (AMD EPYC), summing to 4.8 min."]}}